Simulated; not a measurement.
{"formula": "Sr2AuSn", "space_group": "P4/mmm", "property": "optical response and colour of a metal", "method": {"name": "r²SCAN", "program": "dft", "known_error": "In our tests on 21 metals, its reflectance near 633 nm missed the measured one by 4 percentage points in the median, but by 19 to 28 in copper, TiN and AuAl₂, and in an earlier test by 38 in VN."}, "notes": ["The spectrum is that of independent particles, without local fields or spin–orbit coupling. The free electrons' damping isn't calculated, but taken as 0.1 eV. The transitions between bands are smeared by 0.1 eV, and their lifetimes, which would smooth peaks and dips, are left out.", "A reflectance is a flat surface's at normal incidence, and the colour is that of its mirror reflection in daylight. They and ε are means over polarisations. The film is free-standing and has that mean ε, and the sunlight is AM1.5G. The sphere is far smaller than the wavelength, and a value for a range is a mean over photon energy.", "r²SCAN puts the filled d bands of Au too high, so any transitions from them begin too low, in a true metal by some tenths of an eV.", "The lowest plasmon is taken as the first energy at which ε₁ rises through zero with an ε₂ under 2, or under 5 if that zero is sharp. The strongest peak of energy loss can lie far higher. Over 8 eV ε₁ often grazes zero, so the plasmon can be many eV wide, and another zero could have counted. Its energy hasn't been tested against measurement."], "structure": {"cell": {"a": 3.799, "c": 8.353}, "sites": [["Sr", "2g", 0, 0, 0.2322], ["Au", "1c", 0.5, 0.5, 0], ["Sn", "1d", 0.5, 0.5, 0.5]], "relaxed_in": "r²SCAN", "starting_structure": "a calculated one from the Alexandria database"}, "values": {"unscreened_plasma_energy_of_free_electrons_eV": 4.95, "least_unscreened_plasma_energy_over_polarisations_eV": 2.76, "polarisation_of_plasmon_and_onset": "across c", "lowest_plasmon_eV": 10.94, "interband_onset_eV": null, "reflectance_percent": {"450 nm": 46, "550 nm": 52, "633 nm": 56, "650 nm": 58}, "permittivity_at_633_nm": {"ε1": -3.2, "ε2": 13}, "interband_ε2": {"0.5 eV": 35, "0.75 eV": 20, "1 eV": 14, "1.25 eV": 14, "1.5 eV": 12, "2 eV": 13, "3 eV": 6.9, "5 eV": 3.6}, "plasmonic_quality_−ε1/ε2_at_633_nm": 0.24, "colour_CIELAB": {"L*": 77, "a*": 2, "b*": 5, "C*": 6}, "sunlight_absorbed_by_an_opaque_piece_percent": 37, "daylight_through_a_10_nm_film_percent": 36, "width_of_hyperbolic_range_eV": 0.4, "absorption_of_a_small_sphere_in_water_um2_per_um3": {"400 to 700 nm": 30, "700 to 1350 nm": 5.4}, "mean_interband_ε2_from_800_to_2500_nm": 17}, "ground_state": {"method": "r²SCAN", "program": "dft", "energy_above_hull_meV_per_atom": 72, "magnetic_order": "none"}, "notes_on_the_results": {"notes": ["The free electrons' plasma energy is 4.95 eV (5.7 across c and 2.8 along c). The plasmon is given for light polarised across c, where the crystal conducts best. That polarisation's ε₁ first rises through zero at 5.80 eV, but with an ε₂ of 3.2 that is too damped to count as a plasmon. With such a loss a zero counts only if its width is under a fifth of its energy, and this one's width is 2.35 eV. The lowest zero that is sharp, or has little loss, is the plasmon at 10.94 eV.", "Up to 8 eV, the mean ε₂ of the transitions between bands has a local peak of 5.0 at 5.4 eV. For light polarised across c, the ε₂ of the transitions between bands is already over 1 at 0.3 eV, the lowest energy that is looked at, so no onset is given. A clear window, in which it stays under 1 just above the plasmon, is looked for only where the plasmon lies under 5 eV.", "At 633 nm, depending on the polarisation, it reflects 55% across c and 59% along c, a contrast of 4 points.", "The absorption of a small sphere of it in water has no strong, clear peak between 0.5 and 5 eV, but rises to 81 μm² per μm³ by 5 eV. The sphere's plasmon needs ε₁ near −3.5 and a small ε₂.", "From 0.75 eV to 1.15 eV the crystal is hyperbolic: ε₁ is negative for one polarisation and positive for another, and in both larger in size than ε₂. The loss matters least at 0.96 eV, where ε is −42 + 21i across c and 19 + 11i along c. Its lower end is set by the positive ε₁, and just beyond it ε is 10 + 10i along c. Its upper end is set by the positive ε₁, and just beyond it ε is 22 + 23i along c."]}, "run_times": {"this_property": ["r²SCAN single point with independent-particle optics (4 atoms, 486 k-points, 72 bands, k·p interpolation between the k-points): 34 s on 4 vCPUs (AMD EPYC)."]}}